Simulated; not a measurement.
{"formula": "PtS2", "space_group": "P-3m1", "property": "relaxed structure and ground state", "method": {"name": "PBE0", "program": "dft", "in_general": "The crystal is relaxed with density functional theory in a plane-wave PAW code, using PBE0, a hybrid functional with a quarter of exact exchange, with spin. DFT starts from a learned potential's guess (PET-MAD or PET-OMat) where that lies near the starting structure, and from the starting structure too where the guess goes far. A few collinear magnetic orders are tried wherever a moment survives, and the relaxation keeps the starting symmetry unless such an order lowers it. All this is at 0 K, for perfectly ordered crystals, without zero-point energy, spin–orbit coupling, a Hubbard U or long-range dispersion forces. Here r²SCAN relaxes each crystal first and searches its magnetic orders. PBE0 then relaxes it again on a coarser k-mesh, and its energy is corrected to the usual mesh by the change that r²SCAN shows between the two. In HSE06, where we tested it, that leaves an error of about 2 meV per atom in an insulator, and up to 20 in a metal. Where both functionals give a crystal no moments and a gap of over 0.15 eV, and r²SCAN shows that the coarser mesh displaces its structure, that is corrected in the same way."}, "caution": "Some of these results are doubtful; see the notes after them.", "structure": {"cell": {"a": 3.525, "c": 6.496}, "sites": [["Pt", "1a", 0, 0, 0], ["S", "2d", "1/3", "2/3", 0.1886]], "relaxed_in": "PBE0", "starting_structure": "a measured one from the Crystallography Open Database", "before_relaxation": {"space_group": "P-3m1", "cell": {"a": 3.537, "c": 5.019}, "sites": [["Pt", "1a", 0, 0, 0], ["S", "2d", "1/3", "2/3", 0.25]]}}, "values": {"volume_Å3_per_atom": 23.31, "density_g_per_cm3": 6.16, "formation_energy_eV_per_atom": -0.459, "band_gap_eV": 3.02, "least_direct_gap_eV": 3.18, "magnetic_order": "none"}, "measured": ["Measured at an unlisted temperature: a = 3.537 Å and c = 5.019 Å (Zeitschrift für Physikalische Chemie, Abteilung B: Chemie der Elementarprozesse, Aufbau der Materie 2, 349, 1929; COD 1541044). Cells that old were often given in kX units, and so may be 0.2% too short. The relaxed volume is 28.6% larger. In the measured cell, the relaxed fractional coordinates put every atom within 0.31 Å of its measured place."], "notes_on_the_results": {"notes": ["Relaxed PtS₂: space group P-3m1, 3 atoms in the primitive cell, 23.31 Å³ per atom, 6.16 g/cm³", "Neighbours: Pt has 6 S at 2.38 Å [PtS₆ octahedron, angles 84 to 96°]. S has 3 Pt at 2.38 Å. The shortest Pt–Pt distance is 3.53 Å.", "The strongest bonds, judged by their lengths, form layers, and the shortest contact between those is S–S at 4.53 Å.", "Formation energy: −0.459 eV per atom, from fcc Pt (space group Fm-3m, ferromagnetic in the lowest state that our search found in PBE0, unlike the real metal) and orthorhombic S₈ (space group Fddd).", "Magnetism: no moments.", "r²SCAN had relaxed the crystal to 20.41 Å³ per atom.", "Band gap (PBE0): 3.02 eV, indirect, from a point near k = (0.14, 0.14, 0) to a point near k = (0.01, 0.24, 0.32). The least direct gap is 3.18 eV, at a point near k = (0, 0.23, 0.27). On this structure r²SCAN's gap is 1.77 eV, and its least direct gap is 1.87 eV. Here k is in the reciprocal axes of the conventional cell."], "on_the_method": {"caveats": ["Its layers, chains or molecules are all but unbound in this functional, so its volume probably depends on where the relaxation stopped."]}}, "run_times": {"this_calculation": ["r²SCAN single point, 3 runs (3 atoms): from 2 s (81 k-points) to 7 s (648 k-points) on 4 vCPUs (Intel Xeon), summing to 15 s.", "r²SCAN relaxation, 2 runs (3 atoms): 17 s (240 k-points, 9 steps) and 24 s (756 k-points, 5 steps) on 4 vCPUs (Intel Xeon).", "PBE0 relaxation, 2 runs (3 atoms): 9 s (81 k-points, 2 steps) and 50 s (108 k-points, 10 steps) on 16 vCPUs (Intel Xeon).", "r²SCAN single point with band energies, 3 runs (3 atoms, 196 k-points): from 3 s (bands at 73 k-points) to 5 s (bands at 19 k-points) on 4 vCPUs (Intel Xeon), summing to 12 s.", "PBE0 single point with band energies (3 atoms, 196 k-points, bands at 6 k-points): 14 s on 16 vCPUs (Intel Xeon).", "Together these used 24 vCPU-minutes."]}}